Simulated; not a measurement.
{"formula": "C4H9B5La2O15", "space_group": "Cc", "property": "orbital make-up of the electronic states", "method": {"name": "r²SCAN+rVV10, with Löwdin's projections of the states", "program": "our DFT code", "known_error": "In our tests on 61 crystals, our DFT code and VASP agreed within 0.05 eV on a centre and 1 point on a share nine times in ten, but another choice of orbitals often changes a share by 10 to 60% of itself, and typically moves a centre by 0.1 eV, or by 0.3 for an early metal's d and 0.7 for a metal's p."}, "notes": ["Our DFT code projects the states on free atoms' orbitals, made orthogonal by Löwdin's method, and our own script averages over energy, so counts and shares are approximate.", "A shell's centre is the mean energy of the middle 80% of its filled states, over all its element's atoms, and its marks are the means around their 10% and 90% points. Its count includes its share of the bonds, so a formally empty shell has one too.", "What a shell has below the lowest energy that is counted, as in the 2s bands of N, O and F, is left out, so its count can be short.", "Energies are from the valence-band top, and states are counted down to −12 eV. A shell may have gaps between its marks, so its centre is a mean and needn't be a level. Weight in a distant band can pull a mark far out, and the centre too.", "The shares of the highest filled and the lowest empty state are means over any states that are degenerate with them. Those within 0.3 eV can differ, since a flatter band nearby can outweigh that state.", "The rest of the states lies in shells that aren't named, such as most elements' outer s, or in no orbital, as between the atoms. Most metals' empty p shells aren't projected on, so their neighbours' counts and shares take in part of that weight.", "The d shell of La is wide enough to take in part of the neighbours' states, so its weight in the filled states can be too high.", "The f shell of La is empty in the free atom, so its count is mixed in from other states, and its weight in the filled states depends much on the projection.", "r²SCAN puts the empty f levels of La too low, so their share of the lowest empty states can be too high.", "The remaining notes are on the crystal's structure and ground state.", "The gap in r²SCAN+rVV10 is typically 20 to 30% too narrow, by our tests."], "values": {"filled_shells": {"La 5d": {"electrons_per_atom": 1.0, "centre_eV": -2.95, "lower_mark_eV": -6.5, "upper_mark_eV": -0.8}, "La 4f": {"electrons_per_atom": 0.2, "centre_eV": -1.95, "lower_mark_eV": -5.6, "upper_mark_eV": -0.4}, "H 1s": {"electrons_per_atom": 0.5, "centre_eV": -4.47, "lower_mark_eV": -7.1, "upper_mark_eV": -2.6}, "B 2p": {"electrons_per_atom": 1.1, "centre_eV": -5.2, "lower_mark_eV": -7.6, "upper_mark_eV": -2.5}, "C 2p": {"electrons_per_atom": 2.5, "centre_eV": -4.4, "lower_mark_eV": -6.0, "upper_mark_eV": -1.9}, "O 2p": {"electrons_per_atom": 4.8, "centre_eV": -2.91, "lower_mark_eV": -7.0, "upper_mark_eV": -0.5}}, "shares_within_0.3_eV_of_the_valence_band_top_percent": {"O 2p": 94, "C 2p": 1, "La 5d": 1, "La 4f": 1, "H 1s": 1, "the rest": 2}, "shares_within_0.3_eV_of_the_conduction_band_bottom_percent": {"La 4f": 49, "C 2p": 24, "O 2p": 11, "La 5d": 8, "H 1s": 4, "B 2p": 1, "the rest": 3}, "shares_of_the_highest_filled_state_percent": {"O 2p": 94, "C 2p": 2, "La 5d": 1, "the rest": 2}, "shares_of_the_lowest_empty_state_percent": {"C 2p": 31, "La 4f": 31, "O 2p": 16, "La 5d": 10, "H 1s": 7, "B 2p": 1, "the rest": 5}}, "structure": {"cell": {"a": 10.651, "b": 19.96, "c": 6.47, "beta": 90.55}, "sites": [["La", "4a", 0.0085, 0.0686, -0.001], ["La", "4a", 0.2356, 0.2667, 0.3295], ["H", "4a", 0.0846, 0.4212, 0.0905], ["H", "4a", 0.1464, 0.5009, 0.0187], ["H", "4a", 0.202, 0.4272, 0.8986], ["H", "4a", 0.2769, 0.051, 0.4747], ["H", "4a", 0.3112, 0.0629, 0.7004], ["H", "4a", 0.39, 0.1493, 0.5185], ["H", "4a", 0.4632, 0.1692, 1.0644], ["H", "4a", 0.4708, 0.0901, 0.9317], ["H", "4a", 0.4613, 0.0932, 0.2047], ["B", "4a", -0.002, 0.2584, 0.0343], ["B", "4a", 0.0042, 0.1938, 0.6928], ["B", "4a", 0.0282, 0.0966, 0.455], ["B", "4a", 0.1767, 0.2725, 0.7978], ["B", "4a", 0.4097, 0.2999, 0.8442], ["C", "4a", 0.1684, 0.4482, 0.0444], ["C", "4a", 0.2726, 0.4419, 0.2002], ["C", "4a", 0.2904, 0.1145, 0.0512], ["C", "4a", 0.4311, 0.1175, 0.0611], ["O", "4a", 0.0016, 0.2458, 0.2533], ["O", "4a", 0.0447, 0.1241, 0.6496], ["O", "4a", 0.0803, 0.0392, 0.3904], ["O", "4a", 0.1113, 0.238, 0.6485], ["O", "4a", 0.1267, 0.2849, 0.9865], ["O", "4a", 0.2223, 0.1557, 0.1487], ["O", "4a", 0.2403, 0.0684, 0.9449], ["O", "4a", 0.2707, 0.3957, 0.3352], ["O", "4a", 0.2896, 0.295, 0.7328], ["O", "4a", 0.3449, 0.068, 0.561], ["O", "4a", 0.3634, 0.483, 0.1957], ["O", "4a", 0.3968, 0.2875, 0.0647], ["O", "4a", 0.4004, 0.1954, 0.4655], ["O", "4a", 0.4525, 0.3697, 0.8143], ["O", "4a", 0.4726, 0.3033, 0.4115]], "relaxed_in": "r²SCAN+rVV10", "starting_structure": "a measured one from the Crystallography Open Database"}, "ground_state": {"method": "r²SCAN+rVV10", "program": "our DFT code", "energy_above_hull_meV_per_atom": 41, "magnetic_order": "none"}, "run_times": {"this_property": ["Our DFT code, r²SCAN+rVV10 single point with density of states (70 atoms, 36 k-points, 324-point k-mesh for the density of states): 6.4 min on 16 vCPUs (AMD EPYC)."]}}